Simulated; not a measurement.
{"formula": "EuAu3(CN)6·3H2O", "space_group": "P6_3/mcm", "property": "orbital make-up of the electronic states", "method": {"name": "r²SCAN+rVV10, with Löwdin's projections of the states", "program": "our DFT code", "known_error": "In our tests on 61 crystals, our DFT code and VASP agreed within 0.05 eV on a centre and 1 point on a share nine times in ten, but another choice of orbitals often changes a share by 10 to 60% of itself, and typically moves a centre by 0.1 eV, or by 0.3 for an early metal's d and 0.7 for a metal's p."}, "notes": ["Our DFT code projects the states on free atoms' orbitals, made orthogonal by Löwdin's method, and our own script averages over energy, so counts and shares are approximate.", "A shell's centre is the mean energy of the middle 80% of its filled states, over all its element's atoms, and its marks are the means around their 10% and 90% points. Its count includes its share of the bonds, so a formally empty shell has one too.", "What a shell has below the lowest energy that is counted, as in the 2s bands of N, O and F, is left out, so its count can be short.", "Energies are from the Fermi level, and states are counted down to −12 eV. A shell may have gaps between its marks, so its centre is a mean and needn't be a level. Weight in a distant band can pull a mark far out, and the centre too.", "Densities of states are of both spins, and are converged to about 5%, except beside narrow peaks and in dips. Those at the Fermi level are averaged over about 0.1 eV, so beside a steep edge they take in its tail.", "The rest of the states lies in shells that aren't named, such as most elements' outer s, or in no orbital, as between the atoms. Most metals' empty p shells aren't projected on, so their neighbours' counts and shares take in part of that weight.", "The d shell of Eu is wide enough to take in part of the neighbours' states, so its weight in the filled states and at the Fermi level can be too high.", "These states are calculated without spin–orbit coupling, which would split Au 5d and Eu 4f.", "The remaining notes are on the crystal's structure and ground state.", "r²SCAN can make the volume of a compound of divalent Eu 5% too small. It also binds trivalent Eu too weakly, by about 0.6 eV for each Eu atom beyond its usual error, in our test against measurement."], "caution": "The crystal's structure or ground state is in some doubt; see the notes after the results.", "values": {"filled_shells": {"Eu 5d": {"electrons_per_atom": 1.2, "centre_eV": -4.75, "lower_mark_eV": -6.7, "upper_mark_eV": -3.1}, "Eu 4f": {"electrons_per_atom": 6.3, "centre_eV": -1.04, "lower_mark_eV": -1.6, "upper_mark_eV": -0.6}, "Au 5d": {"electrons_per_atom": 9.5, "centre_eV": -3.47, "lower_mark_eV": -6.2, "upper_mark_eV": -2.0}, "C 2p": {"electrons_per_atom": 2.6, "centre_eV": -4.28, "lower_mark_eV": -8.0, "upper_mark_eV": -2.5}, "O 2p": {"electrons_per_atom": 5.0, "centre_eV": -5.0, "lower_mark_eV": -8.6, "upper_mark_eV": -2.3}, "N 2p": {"electrons_per_atom": 3.6, "centre_eV": -3.78, "lower_mark_eV": -6.0, "upper_mark_eV": -2.3}, "H 1s": {"electrons_per_atom": 0.4, "centre_eV": -8.03, "lower_mark_eV": -8.7, "upper_mark_eV": -5.4}}, "states_at_the_fermi_level_per_eV_per_atom": 0.28, "mean_states_per_eV_per_atom_in_ranges_from_the_fermi_level": {"−1.5 to 0 eV": 0.23, "−0.3 to 0 eV": 0.16, "0 to 0.3 eV": 0.13, "0 to 1.5 eV": 0.027}, "shares_at_the_fermi_level_percent": {"Eu 4f": 71, "Au 5d": 14, "C 2p": 3, "N 2p": 1, "O 2p": 1, "the rest": 10}, "states_at_the_fermi_level_per_eV_per_atom_of_its_element": {"Eu 5d": 0.033, "Eu 4f": 5.02, "Au 5d": 0.33, "C 2p": 0.032, "O 2p": 0.017, "N 2p": 0.014, "H 1s": 0.001}}, "structure": {"cell": {"a": 6.277, "c": 19.092}, "sites": [["Eu", "2a", 0, 0, 0.25], ["Au", "6f", 0.5, 0, 0], ["C", "12k", 0.361, 0, 0.0932], ["O", "6g", 0.6173, 0, 0.25], ["N", "12k", 0.2767, 0, 0.1473], ["H", "12k", 0.4755, 0, 0.7093]], "relaxed_in": "r²SCAN+rVV10", "starting_structure": "a measured one from the Crystallography Open Database"}, "ground_state": {"method": "r²SCAN+rVV10", "program": "our DFT code", "energy_above_hull_meV_per_atom": 274, "magnetic_order": "ferromagnetic", "kind_of_order_is_decided_in_this_method": false}, "notes_on_the_results": {"notes": ["Within 1.5 eV of the Fermi level the density of states, per eV and atom and averaged over about 0.1 eV, is highest (0.65) at −1.35 eV. It stays above half of that from −1.43 to −1.27 eV. Within 1.5 eV of the Fermi level it is lowest (0.000) at +1.00 eV.", "The remaining notes are on the crystal's structure and ground state.", "Its volume ends 7% smaller than in the measured structure from which it began.", "Its Eu has a moment of about 6 μB, which marks it as trivalent, or nearly so. The real trivalent ion has no moment in its ground state, since its orbital moment, which is left out here, cancels its spin. r²SCAN+rVV10 also puts its one empty majority-spin 4f level at or just above the Fermi level, which closes any real gap or makes it far too narrow.", "The magnetic order is undecided, since the lowest states are too close to rank with confidence.", "A distortion to a lower symmetry shifts atoms by up to 0.02 Å, which is averaged out in the structure that is given.", "The ground state's Fermi level lies about 0.2 eV below a gap of about 1.7 eV, with 2 holes between them for every 50 atoms. A functional without exact exchange, or a high symmetry, can spread out a carrier that the real crystal traps. r²SCAN puts europium's filled 4f states too high, which often closes a gap, and then makes its magnetic order unreliable. In that functional the crystal's electrons nearly fill whole bands, so the real one may well be a semiconductor.", "r²SCAN+rVV10 can choose the wrong magnetic order in a metal."]}, "run_times": {"this_property": ["Our DFT code, r²SCAN+rVV10 single point with density of states (100 atoms, 72 k-points, 264-point k-mesh for the density of states, spin-polarised): 32 min on 16 vCPUs (AMD EPYC)."]}}